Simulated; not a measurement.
{"formula": "Mg2GaPN4", "space_group": "Pmn2_1", "property": "surface energy and band edges", "of": {"face": "(0 1 0)", "termination": "2 Mg, with 2 N at 0.09 Å beneath it as cut"}, "method": {"name": "r²SCAN on a slab, with HSE06 for the band edges that are marked so", "program": "dft", "known_error": "In our tests on ten faces, ionisation energies were on average 0.4 eV off in HSE06 and 0.8 in r²SCAN, and up to 1.1 and 1.7 too low (MgO), and seven faces' affinities 0.3 and 0.4 eV off on average, and up to 0.9 and 1.2; the surface energy is untested."}, "notes": ["The band edges are the crystal's own, and leave out the face's states in the gap.", "The cut breaks 12.8 Mg–N (2.07 Å) bonds per nm², for the two new faces together.", "The slab is bare and stoichiometric. A learned potential (PET-OMat) chose its cut and starting positions, from which r²SCAN relaxed it, with its middle held. A reconstruction may have been missed.", "The remaining notes are on the crystal's structure and ground state.", "The gap in r²SCAN is typically 20 to 30% too narrow, by our tests."], "values": {"surface_energy_J_per_m2": 1.57, "ionisation_energy_eV": 4.5, "electron_affinity_eV": 1.37, "ionisation_energy_hse06_eV": 5.06, "electron_affinity_hse06_eV": 1.01, "gap_at_face_eV": 2.33, "filled_surface_states_above_valence_top_eV": 0.2, "empty_surface_states_below_conduction_bottom_eV": 0.6, "tensile_surface_stress_averaged_over_directions_N_per_m": 0.0, "outer_atoms_move_out_from_slab_middle_A": {"Mg": -0.18}}, "structure": {"cell": {"a": 6.144, "b": 5.633, "c": 5.075}, "sites": [["Mg", "4b", 0.2479, 0.171, 0], ["Ga", "2a", 0, 0.3542, 0.4933], ["P", "2a", 0, 0.6644, 0.9904], ["N", "2a", 0, 0.3924, 0.1112], ["N", "2a", 0, 0.6553, 0.667], ["N", "4b", 0.2226, 0.8126, 0.089]], "relaxed_in": "r²SCAN", "starting_structure": "a calculated one from the Alexandria database", "slab": {"atoms": 48, "thickness_A": 16.9, "surface_cell": {"a": 5.08, "b": 6.14, "gamma": 90.0}}}, "ground_state": {"method": "r²SCAN", "program": "dft", "energy_above_hull_meV_per_atom": 34, "magnetic_order": "none"}, "run_times": {"this_property": ["The learned potential PET-OMat, first guess at the structure, which DFT may not use (16 atoms): 5 s on 4 vCPUs (AMD EPYC).", "The learned potential PET-OMat, screening and relaxations of candidate slabs, 4 runs (at most 128 atoms): from 76 s (1 face) to 11 min (13 faces) on 16 vCPUs, summing to 18 min.", "r²SCAN relaxation in a fixed cell, 5 runs (cell with vacuum, 5 steps): from 26 s (48 atoms, 8 k-points) to 94 s (176 atoms, 4 k-points) on 16 vCPUs (AMD EPYC), summing to 4.6 min.", "r²SCAN relaxation in a fixed cell (32 atoms, 12 k-points, cell with vacuum, 5 steps): 22 s on 4 vCPUs (AMD EPYC 9R45).", "r²SCAN single point, 11 runs: from 22 s (48 atoms, 12 k-points, cell with vacuum) to 6.2 min (96 atoms, 60 k-points, cell with vacuum) on 16 vCPUs (AMD EPYC), summing to 15 min.", "r²SCAN single point, 9 runs: from 9 s (16 atoms, 80 k-points) to 2.2 min (48 atoms, 16 k-points, cell with vacuum) on 4 vCPUs, summing to 5.8 min.", "r²SCAN single point with band energies, 3 runs (cell with vacuum): from 51 s (48 atoms, 16 k-points, bands at 22 k-points) to 5.2 min (176 atoms, 4 k-points, bands at 13 k-points) on 16 vCPUs (AMD EPYC), summing to 7.7 min.", "r²SCAN single point with band energies, 2 runs (16 atoms, bands at 1 k-point): 17 s (36 k-points) and 19 s (54 k-points) on 4 vCPUs (AMD EPYC).", "HSE06 single point with band energies (16 atoms, 36 k-points, bands at 1 k-point): 17 s on 16 vCPUs (AMD EPYC).", "HSE06 single point, 2 runs (6 k-points, cell with vacuum): 2.0 min (32 atoms) and 7.1 min (48 atoms) on 16 vCPUs (AMD EPYC).", "HSE06 single point (112 atoms, 3 k-points, cell with vacuum): 94 min on 32 vCPUs (AMD EPYC).", "Together these used 65 vCPU-hours.", "These runs were for 5 cuts of its faces together."]}}